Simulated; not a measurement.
{"formula": "CaZrO3", "space_group": "P4mm", "property": "band gap", "method": {"name": "HSE06, without phonons or spin–orbit coupling, but for the values that name the coupling", "program": "dft", "known_error": "In our tests on crystals other than halides to which it gave 4 to 6 eV, HSE06 missed 14 measured band gaps by 0.4 eV on average, nearly always too narrow, and 28 edges of absorption by as much, either way."}, "caution": "The crystal's structure or ground state is in some doubt; see the notes after the results.", "values": {"band_gap_eV": 5.06, "gap_type": "indirect", "valence_top_at": "R", "conduction_bottom_at": "Γ", "least_direct_gap_eV": 5.57, "least_direct_gap_at": "Γ", "band_gap_with_spin_orbit_eV": 5.06}, "structure": {"cell": {"a": 4.046, "c": 4.335}, "sites": [["Ca", "1a", 0, 0, 0], ["Zr", "1b", 0.5, 0.5, 0.6035], ["O", "1b", 0.5, 0.5, 0.1507], ["O", "2c", 0.5, 0, 0.6978]], "relaxed_in": "r²SCAN", "starting_structure": "a guess, made by putting other elements into a known structure and scaling its cell"}, "ground_state": {"method": "r²SCAN", "program": "dft", "energy_above_hull_meV_per_atom": 133, "band_gap_eV": 4.04, "magnetic_order": "none"}, "notes_on_the_results": {"notes": ["Spin–orbit coupling doesn't change the gap in r²SCAN on this structure, and so is taken not to change HSE06's.", "The remaining notes are on the crystal's structure and ground state.", "The crystal's relaxation moved far from the starting structure.", "The crystal lies 133 meV per atom above another structure of this formula, a measured one (COD 1532747) in space group Pnma."]}, "run_times": {"this_property": ["HSE06 single point with band energies (5 atoms, 5×5×5 k-mesh, bands at 7 k-points): 9 s on 16 vCPUs (Intel Xeon).", "r²SCAN+SOC single point with band energies (5 atoms, 128 k-points, with a search for the band edges over many further k-points): 9 s on 16 vCPUs (Intel Xeon).", "Together these used 4.8 vCPU-minutes.", "Of these, the runs added for a study of the band edges with spin–orbit coupling (methods run: r²SCAN+SOC) used 2.4 vCPU-minutes.", "A calculation may also rest on runs that weren't added for it."]}}